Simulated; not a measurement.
{"formula": "EuPd2As2", "space_group": "I4/mmm", "property": "electric field gradients and quadrupole couplings", "method": {"name": "r²SCAN", "program": "dft", "known_error": "In our tests on 74 crystals, none a known magnet or with a U, 83 quadrupole couplings lay typically 10% from the measured ones, but small ones can be far off, and in four salts with nearly degenerate d orbitals Fe's Mössbauer splittings were mostly 1.6 to 3 times too large."}, "notes": ["The gradients are for atoms at rest. Vzz is the tensor's principal value of largest size. A coupling is the size of eQVzz/h, for the isotope's tabulated quadrupole moment Q (Stone, IAEA, INDC(NDS)-0833, 2021).", "Spin–orbit coupling is left out, which can move the gradients at and beside Eu. In our tests it moved some heavy elements' by next to nothing, and Bi's in Bi₂Se₃ by over half.", "We haven't compared a gradient at Eu with measurement, so the known error doesn't cover it.", "The gradients are those of the magnetic state, whose order, uneven filling of the orbitals or slight distortion can give a site a gradient or an asymmetry that the structure's symmetry forbids. Where it makes a site's atoms differ, the largest is given. An NQR line leaves out the hyperfine field of that order, which would split it.", "The remaining notes are on the crystal's structure and ground state.", "r²SCAN puts Eu's filled 4f levels too high, which narrows the gap of a compound of divalent Eu or closes it, and its volume can be 5% too small.", "r²SCAN can choose the wrong magnetic order in a metal."], "caution": "Some of these results are doubtful; see the notes after them.", "values": {"sites": {"Eu": {"Vzz_1e21_V_per_m2": -2.25, "asymmetry": 0.1, "isotope": "151Eu", "quadrupole_coupling_size_MHz": 49.0, "highest_NQR_line_MHz": 14.7}, "Pd": {"Vzz_1e21_V_per_m2": null}, "As": {"Vzz_1e21_V_per_m2": 14.0, "asymmetry": 0.0, "Vzz_axis": "along c (towards a neighbouring As)", "isotope": "75As", "quadrupole_coupling_size_MHz": 105, "highest_NQR_line_MHz": 52.7}}}, "structure": {"cell": {"a": 4.326, "c": 10.321}, "sites": [["Eu", "2a", 0, 0, 0], ["Pd", "4d", 0, 0.5, 0.25], ["As", "4e", 0, 0, 0.3793]], "relaxed_in": "r²SCAN", "starting_structure": "a calculated one from the Materials Project"}, "ground_state": {"method": "r²SCAN", "program": "dft", "energy_above_hull_meV_per_atom": 0, "magnetic_order": "antiferromagnetic"}, "notes_on_the_results": {"notes": ["In 10²¹ V/m², Vzz comes out as +1.93 (asymmetry 0.01) at Pd. That isn't given as a value, since it's what is left of large parts that cancel, on which our codes have disagreed.", "By Löwdin's projections, As's p orbital along the axis of Vzz holds 1.01 electrons, and the two across it 1.28 each on average. These counts move charge from anions to cations, so they compare only between sites with like neighbours, and to about 0.03 electron. In our tests such counts followed large changes of a gradient, but not always those of about 10%.", "At Eu, a coarser mesh of k-points may change the gradient by up to a quarter, or by 0.04 × 10²¹ V/m² where it is small."]}, "run_times": {"this_property": ["r²SCAN single point with electric field gradients, 2 runs (10 atoms, spin-polarised): 61 s (960 k-points) and 3.9 min (2,304 k-points) on 16 vCPUs (AMD EPYC).", "r²SCAN single point (10 atoms, 512 k-points, spin-polarised): 74 s on 16 vCPUs (AMD EPYC).", "Together these used 99 vCPU-minutes."]}}